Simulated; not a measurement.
{"formula": "PtAu3Ga2", "space_group": "Cmc2_1", "property": "relaxed structure and formation energy", "method": {"name": "r²SCAN", "program": "dft", "known_error": "On alloys and other crystals with few anions or none in our tests, it missed measured formation enthalpies by 0.05 eV per atom and volumes by 1.5% on average. Its competing phases and elements may have used any of our builds. Put on one zero, their energies agreed within 0.13 meV per atom in nine of ten, but about one magnetic run in fifty ended in another state."}, "notes": ["A learned potential took the relaxation's first steps, and DFT finished it. No distortion of lower symmetry was looked for, except any that an order of spins or orbitals brings, so the crystal may be unstable against one.", "The values with spin–orbit coupling rest on a further run, with no atom moved. All the others leave it out.", "The hull is built from a list of measured and predicted phases of these elements, in the same method. Most of those were relaxed by a learned potential and then loosely by DFT, which in a few left the potential's cell as it was.", "In our tests the cohesive energies of 22 transition metals missed by 0.4 eV per atom on average, and a compound carries its elements' errors in proportion.", "The states at the Fermi level are averaged over about 0.1 eV.", "A label such as Au1 counts that element's sites, in the structure's order.", "The formation energy is relative to fcc Pt, fcc Au and α-Ga.", "Our list of phases has no other structure of this formula, so none was compared."], "values": {"formation_energy_eV_per_atom": -0.26, "energy_above_hull_meV_per_atom": 60, "cohesive_energy_eV_per_atom": 3.86, "band_gap_eV": 0.0, "states_at_fermi_level_per_eV_per_atom": 0.26, "unenhanced_sommerfeld_coefficient_mJ_per_K2_per_mol_of_atoms": 0.62, "density_g_per_cm3": 15.14, "volume_Å3_per_atom": 16.92, "magnetic_order": "none", "formation_energy_with_spin_orbit_eV_per_atom": -0.252, "band_gap_with_spin_orbit_eV": 0.0, "states_at_fermi_level_with_spin_orbit_per_eV_per_atom": 0.28, "dimensions_of_bonding": 3, "is_polar": true, "nearest_neighbours_Å": {"Pt–Ga": 2.52, "Au–Ga": 2.57}, "neighbours": {"Pt": "4 Ga (2 at 2.52, 1 at 2.53 and 1 at 2.58 Å) and 6 Au at 2.86 to 2.98 Å", "Au1": "4 Ga (1 at 2.57, 1 at 2.69 and 2 at 3.00 Å), 6 Au (2 at 2.85, 2 at 2.89 and 2 at 3.04 Å) and 1 Pt at 2.91 Å", "Au2": "5 Ga (1 at 2.65, 2 at 2.73 and 2 at 2.77 Å), 3 Pt (1 at 2.86 and 2 at 2.98 Å) and 2 Au at 2.89 Å", "Au3": "4 Ga (2 at 2.68 and 2 at 2.78 Å), 4 Au (2 at 2.85 and 2 at 3.04 Å) and 2 Pt at 2.97 Å", "Ga1": "1 Pt at 2.53 Å and 8 Au at 2.57 to 2.78 Å", "Ga2": "3 Pt (2 at 2.52 and 1 at 2.58 Å) and 5 Au (1 at 2.65, 2 at 2.73 and 2 at 3.00 Å)"}, "shortest_distances_of_other_pairs_Å": {"Pt–Pt": 3.49, "Ga–Ga": 3.49}, "lowest_mixture_of_other_formulas": [{"formula": "PtAuGa2", "space_group": "Pmc2_1", "share_of_atoms": 0.667, "formation_energy_eV_per_atom": -0.481, "structure_is_by_analogy": true}, {"formula": "Au", "share_of_atoms": 0.333}], "energy_above_that_mixture_meV_per_atom": 60}, "structure": {"cell": {"a": 3.492, "b": 17.607, "c": 6.605}, "sites": [["Pt", "4a", 0, 0.172, 0], ["Au", "4a", 0, 0.0857, 0.3762], ["Au", "4a", 0, 0.3266, 0.1347], ["Au", "4a", 0, 0.4626, 0.5613], ["Ga", "4a", 0, 0.0604, 0.7588], ["Ga", "4a", 0, 0.2843, 0.7497]], "relaxed_in": "r²SCAN", "before_relaxation": {"source": "a calculated one, made by putting other elements into a structure from the Materials Project or the Crystallography Open Database and relaxing it with the learned potential PET-OMat", "space_group": "Cmc2_1", "cell": {"a": 3.512, "b": 17.853, "c": 6.667}, "sites": [["Pt", "4a", 0, 0.1713, 0], ["Au", "4a", 0, 0.0862, 0.372], ["Au", "4a", 0, 0.3261, 0.1368], ["Au", "4a", 0, 0.4616, 0.5563], ["Ga", "4a", 0, 0.0603, 0.7543], ["Ga", "4a", 0, 0.2843, 0.7523]]}}, "notes_on_the_results": {"notes": ["No lower state came from starting with parallel spins."]}, "run_times": {"relaxation_and_ground_state": ["The learned potential PET-MAD, first guess at the structure, which DFT may not use (12 atoms): 27 s on 4 vCPUs (AMD EPYC).", "r²SCAN single point, 5 runs (12 atoms): from 11 s (60 k-points, spin-polarised) to 43 s (200 k-points, light settings) on 4 vCPUs, summing to 2.4 min.", "r²SCAN relaxation, 2 runs (12 atoms): 23 s (240 k-points, 7 steps) and 61 s (450 k-points, 6 steps) on 16 vCPUs.", "r²SCAN single point with band energies (12 atoms, 240 k-points, bands at 209 k-points): 3.2 min on 4 vCPUs (Intel Xeon Platinum 8259CL).", "r²SCAN single point with density of states (12 atoms, 135 k-points, 1,080-point k-mesh for the density of states): 96 s on 4 vCPUs (Intel Xeon 6975P-C).", "r²SCAN+SOC single point with density of states (12 atoms, 135 k-points, 1,080-point k-mesh for the density of states): 49 s on 16 vCPUs (AMD EPYC).", "Together these used 66 vCPU-minutes."]}}